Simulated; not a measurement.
{"material": "amorphous SiO₂/largely crystalline HfO₂ with an oxide layer of 75% Nb and 25% Ca", "family": "dipole layers between amorphous silica and largely crystalline hafnia", "design": {"dopant": "Ca", "codopant": "Nb", "share": 75}, "added_cations_1e14_per_cm2": {"Ca": 1.81, "Nb": 5.44}, "method": "Learned potentials made this structure. NEP89 quenched the two films, and PET-MAD relaxed them, and then, with every mass set to 25 u, melted the middle of the stack at 5000 K, held it at 3200 K for 4.5 ps, cooled it to 1400 K in 9 ps and then to 100 K, and relaxed it. r²SCAN at 500 eV (PAW, Γ point, dipole correction) then relaxed it for up to 12 steps, towards 0.12 eV/Å. Atoms tagged 0 stayed where the potentials put them, and those tagged 2 moved as one body. The undoped stacks' and crystalline oxides' values were calculated beforehand in the DFT code, with the same PAW files. A threshold shift is the vacuum step of a blank, which is the same stack with a layer of HfO₂, less this stack's.", "check_against_measurements": "This method missed its check: for six elements, differences between mean shifts were 0.32 V off, where 0.25 was allowed and predicting no change gives 0.44. That supports a large change's direction, and not its size. The other quantities are unchecked. No measured shift was compared for Ca. No measured shift was compared for Nb.", "limits": "There is no silicon channel, gate metal or fixed charge, and the layer was put at the interface by hand. The potentials have no explicit long-range electrostatics. PET-MAD's energies favour large dipoles more than r²SCAN's do, so it probably exaggerates differences between layers. The slab's free faces can set its gap. The melt's height is fixed by an assumed volume for each oxide, which the added thickness mostly repeats.", "note": "This is one small glass. Its step scatters from glass to glass by 0.6 to 1.2 V, depending on the layer, so only the mean of many is a prediction. A state's shares are as the DFT code divides it among the atoms, and another division would give other shares.", "zero_of_the_shifts": "The blank only adds HfO₂ to HfO₂, which should shift nothing, yet its vacuum step lies 0.26 ± 0.05 V from that of the stack with no layer, for an unknown cause. So the zero of these shifts is unsure by about that much, and those from the blank were mostly more negative than the measured ones.", "threshold_shift_of_all_cells_V": {"mean": -0.289, "standard_error": 0.073, "cells": 126, "mean_from_the_stack_with_no_layer": -0.029}, "r2SCAN": {"vacuum_step_hafnia_less_silica_eV": -1.889, "slab_gap_eV": 2.537, "highest_filled_state_shares": {"Si": 0.03, "O": 0.95, "Hf": 0.0, "Ca": 0.01, "Nb": 0.0}, "lowest_empty_state_shares": {"Si": 0.01, "O": 0.32, "Hf": 0.02, "Ca": 0.0, "Nb": 0.65}, "threshold_shift_V": 1.267, "largest_force_left_eV_per_angstrom": 1.279, "dopants": {"Ca": {"effective_coordination_number": 5.21, "oxygen_bond_angstrom": 2.352, "share_of_its_oxygens_on_Si": 0.67, "share_of_its_oxygens_on_Hf": 0.17}, "Nb": {"effective_coordination_number": 4.54, "oxygen_bond_angstrom": 1.902, "share_of_its_oxygens_on_Si": 0.44, "share_of_its_oxygens_on_Hf": 0.37}}, "Si_O_Si_bridges": 39, "oxygens_on_one_Si": 18, "O_O_bonds": 0}, "structure_from_the_learned_potentials": {"cell_angstrom": [10.5, 10.5, 30.0], "elements": "Si O O Si Si O O O O Si O O O Si O Si O Si O O O O Si O Si Si Si Si O O Si O O O Si Si Si Si O O O O Si O O O Si O O O O O O O O Si O O O O O O O O O Si O Si O Si O Si O O O Hf O O Hf O Hf Hf Hf O O Hf Hf O Hf O O O Hf O Hf O O O O O Hf Hf O O Hf O Hf O O O O O O Hf Hf O O Hf O O O O O Hf O Hf O O O Hf O Hf O O O Hf Hf O O Hf O O O O O O Ca Nb Ca O Nb O O O O O Nb O O Nb O O O O Nb O O O Nb", "tags": "0111101011101010110111000111001100110100100001010011111111011110001000012122112121212112222112111121222122111121111221221211222222122112121121211111111111111111111111111", "positions_angstrom": [[6.169, 8.598, 8.707], [8.452, 5.779, 17.338], [10.304, 9.839, 12.108], [8.923, 0.324, 11.634], [10.074, 8.097, 12.074], [3.147, 6.063, 6.948], [2.528, 6.989, 15.672], [7.966, 6.501, 6.205], [5.448, 8.314, 10.147], [5.067, 9.745, 15.535], [6.43, 9.994, 14.652], [3.481, 0.656, 8.368], [3.071, 4.056, 11.861], [1.668, 5.991, 7.638], [4.406, 8.359, 15.039], [1.436, 3.488, 6.339], [1.87, 8.935, 14.019], [0.419, 9.722, 13.82], [7.749, 8.847, 8.899], [0.062, 3.052, 15.195], [4.9, 1.211, 10.394], [0.921, 7.462, 11.455], [9.06, 3.06, 6.685], [9.16, 4.525, 7.329], [2.323, 1.757, 8.556], [9.335, 3.245, 11.665], [3.74, 5.43, 12.36], [1.437, 7.93, 9.97], [2.502, 4.258, 5.326], [5.231, 5.897, 5.548], [9.08, 8.082, 9.419], [9.842, 3.082, 10.131], [0.892, 1.212, 9.077], [1.892, 6.64, 9.118], [4.096, 8.022, 11.024], [1.978, 7.627, 17.054], [6.396, 6.218, 6.692], [3.079, 7.842, 14.199], [6.425, 4.864, 7.629], [9.197, 1.808, 7.718], [7.622, 10.102, 12.046], [5.918, 7.503, 7.548], [6.14, 3.351, 7.052], [2.119, 2.193, 7.003], [5.834, 2.175, 8.122], [2.894, 2.781, 9.69], [3.899, 4.96, 5.976], [2.833, 8.702, 10.195], [10.445, 3.09, 5.744], [4.702, 3.563, 6.303], [7.314, 1.558, 16.202], [3.441, 1.62, 12.322], [10.132, 4.086, 12.798], [9.205, 1.765, 12.322], [4.032, 6.396, 11.093], [3.813, 2.682, 11.046], [5.288, 3.499, 11.063], [9.075, 0.572, 10.033], [7.493, 2.953, 6.17], [9.894, 5.636, 14.837], [8.889, 7.764, 11.03], [0.126, 8.701, 9.326], [2.163, 9.2, 17.052], [9.209, 6.753, 8.536], [0.376, 6.528, 6.718], [5.028, 0.92, 8.786], [4.089, 8.623, 12.527], [9.854, 1.72, 9.201], [5.696, 10.062, 8.286], [9.309, 6.097, 7.088], [1.32, 4.409, 7.699], [9.695, 4.091, 14.37], [7.335, 10.142, 22.856], [8.048, 8.166, 15.721], [2.082, 2.407, 24.622], [5.586, 3.778, 23.146], [0.158, 1.087, 18.689], [8.917, 10.095, 17.35], [3.837, 6.362, 24.249], [2.055, 8.842, 21.109], [2.085, 3.777, 23.149], [5.507, 10.242, 19.089], [9.085, 9.028, 23.149], [0.292, 9.128, 19.191], [5.588, 5.217, 24.673], [7.33, 2.086, 20.551], [0.504, 7.657, 20.583], [7.334, 7.616, 22.665], [0.337, 6.364, 24.249], [0.332, 7.616, 22.665], [9.085, 7.658, 24.622], [5.55, 8.816, 20.995], [2.167, 0.129, 18.437], [5.587, 10.467, 24.672], [1.962, 4.96, 19.286], [10.075, 8.105, 13.677], [5.265, 6.558, 19.81], [10.476, 6.011, 19.513], [2.082, 7.657, 24.624], [1.112, 0.749, 13.869], [2.084, 9.028, 23.15], [7.337, 6.363, 24.248], [3.83, 7.616, 22.666], [5.537, 1.081, 20.749], [0.336, 1.114, 24.247], [0.335, 10.141, 22.859], [0.402, 2.087, 20.539], [5.84, 4.299, 17.012], [2.14, 1.068, 20.411], [1.856, 4.408, 17.249], [0.332, 2.365, 22.663], [2.207, 6.336, 20.78], [5.103, 5.057, 13.287], [9.084, 4.598, 19.118], [7.127, 7.55, 20.538], [9.085, 10.466, 24.672], [3.829, 2.365, 22.663], [5.735, 4.706, 19.184], [0.337, 4.892, 22.86], [2.086, 10.466, 24.673], [3.833, 4.021, 19.182], [5.583, 2.408, 24.618], [0.44, 3.539, 19.094], [3.688, 7.736, 20.459], [2.088, 5.215, 24.674], [3.836, 1.114, 24.247], [9.083, 2.408, 24.618], [3.836, 4.892, 22.859], [5.583, 7.658, 24.621], [9.086, 3.779, 23.147], [7.601, 5.712, 19.94], [7.336, 1.115, 24.245], [3.835, 10.141, 22.859], [9.165, 0.835, 20.788], [3.738, 9.231, 19.161], [5.585, 9.029, 23.148], [3.827, 2.282, 20.455], [7.331, 2.368, 22.662], [5.688, 3.612, 20.937], [0.72, 2.785, 17.061], [9.087, 5.217, 24.672], [9.055, 8.516, 20.96], [7.336, 4.894, 22.857], [9.167, 3.372, 17.352], [9.063, 3.473, 20.905], [2.575, 6.833, 18.353], [5.541, 0.047, 12.399], [7.452, 3.318, 16.557], [3.585, 4.929, 15.836], [2.896, 3.162, 14.724], [6.297, 3.706, 12.59], [7.4, 0.748, 19.056], [9.585, 10.271, 14.716], [7.272, 3.358, 18.867], [2.967, 6.363, 13.456], [6.078, 2.158, 13.384], [9.298, 6.842, 16.128], [7.914, 4.021, 11.654], [2.058, 3.549, 21.005], [8.055, 10.126, 15.721], [0.319, 7.405, 16.974], [8.046, 3.887, 14.74], [5.596, 9.848, 17.052], [4.084, 0.433, 14.978], [2.808, 1.504, 14.114], [7.432, 8.804, 19.062], [4.053, 1.186, 18.721], [2.047, 1.381, 16.88], [9.069, 10.043, 19.293]]}, "structure_after_r2SCAN": {"cell_angstrom": [10.5, 10.5, 30.0], "elements": "Si O O Si Si O O O O Si O O O Si O Si O Si O O O O Si O Si Si Si Si O O Si O O O Si Si Si Si O O O O Si O O O Si O O O O O O O O Si O O O O O O O O O Si O Si O Si O Si O O O Hf O O Hf O Hf Hf Hf O O Hf Hf O Hf O O O Hf O Hf O O O O O Hf Hf O O Hf O Hf O O O O O O Hf Hf O O Hf O O O O O Hf O Hf O O O Hf O Hf O O O Hf Hf O O Hf O O O O O O Ca Nb Ca O Nb O O O O O Nb O O Nb O O O O Nb O O O Nb", "tags": "0111101011101010110111000111001100110100100001010011111111011110001000012122112121212112222112111121222122111121111221221211222222122112121121211111111111111111111111111", "positions_angstrom": [[6.169, 8.598, 8.707], [8.789, 6.236, 16.98], [10.256, 9.788, 12.171], [8.863, 0.381, 11.638], [9.993, 7.995, 12.138], [3.147, 6.063, 6.948], [2.811, 7.391, 15.61], [7.966, 6.501, 6.205], [5.439, 8.375, 10.154], [5.166, 10.172, 15.368], [6.6, 10.35, 14.576], [3.481, 0.656, 8.368], [2.939, 4.35, 11.74], [1.668, 5.991, 7.638], [4.495, 8.828, 14.801], [1.436, 3.488, 6.339], [1.675, 8.977, 13.913], [0.606, 10.166, 13.587], [7.749, 8.847, 8.899], [0.188, 2.976, 14.939], [5.003, 1.149, 10.367], [0.894, 7.488, 11.46], [9.06, 3.06, 6.685], [9.16, 4.525, 7.329], [2.323, 1.757, 8.556], [9.362, 3.316, 11.574], [3.698, 5.649, 12.3], [1.394, 7.938, 9.958], [2.502, 4.258, 5.326], [5.231, 5.897, 5.548], [9.066, 8.078, 9.411], [9.88, 3.107, 10.064], [0.892, 1.212, 9.077], [1.892, 6.64, 9.118], [4.038, 8.184, 10.943], [2.1, 8.123, 16.85], [6.396, 6.218, 6.692], [3.196, 8.177, 13.965], [6.425, 4.864, 7.629], [9.197, 1.808, 7.718], [7.601, 10.13, 12.098], [5.918, 7.503, 7.548], [6.14, 3.351, 7.052], [2.119, 2.193, 7.003], [5.834, 2.175, 8.122], [2.838, 2.807, 9.688], [3.899, 4.96, 5.976], [2.757, 8.787, 10.131], [10.445, 3.09, 5.744], [4.702, 3.563, 6.303], [7.469, 1.86, 16.049], [3.532, 1.945, 12.367], [10.204, 4.212, 12.628], [9.187, 1.848, 12.277], [3.957, 6.572, 11.014], [3.635, 2.966, 11.094], [5.158, 3.635, 10.87], [9.082, 0.578, 10.051], [7.493, 2.953, 6.17], [10.475, 5.566, 14.947], [8.856, 7.753, 11.01], [0.093, 8.709, 9.318], [2.332, 9.694, 16.779], [9.209, 6.753, 8.536], [0.376, 6.528, 6.718], [5.028, 0.92, 8.786], [3.95, 8.793, 12.455], [9.854, 1.72, 9.201], [5.696, 10.062, 8.286], [9.309, 6.097, 7.088], [1.32, 4.409, 7.699], [9.925, 4.196, 14.232], [7.377, 10.553, 22.59], [8.16, 8.519, 15.712], [2.123, 2.817, 24.355], [5.627, 4.189, 22.88], [0.836, 1.804, 18.237], [9.036, 10.548, 17.258], [3.879, 6.772, 23.983], [2.091, 9.27, 20.848], [2.126, 4.187, 22.882], [5.588, 10.616, 18.937], [9.126, 9.439, 22.882], [0.216, 9.651, 19.002], [5.629, 5.627, 24.406], [7.454, 2.537, 20.291], [0.542, 8.116, 20.299], [7.375, 8.027, 22.398], [0.379, 6.774, 23.983], [0.374, 8.026, 22.398], [9.126, 8.068, 24.356], [5.561, 9.206, 20.767], [2.495, 0.695, 18.066], [5.628, 10.877, 24.405], [2.032, 5.421, 19.086], [9.732, 7.814, 13.682], [5.279, 6.932, 19.575], [10.526, 6.5, 19.238], [2.124, 8.067, 24.358], [1.33, 1.071, 13.431], [2.126, 9.438, 22.884], [7.378, 6.774, 23.982], [3.871, 8.026, 22.399], [5.599, 1.504, 20.53], [0.377, 1.524, 23.98], [0.376, 10.552, 22.592], [0.594, 2.509, 20.236], [5.96, 4.679, 16.755], [2.332, 1.471, 20.2], [2.076, 4.86, 17.058], [0.373, 2.775, 22.396], [2.239, 6.745, 20.608], [5.136, 5.274, 13.082], [9.188, 5.072, 18.759], [7.075, 7.85, 20.318], [9.126, 10.877, 24.406], [3.87, 2.775, 22.397], [5.827, 5.098, 18.877], [0.378, 5.303, 22.593], [2.127, 10.876, 24.406], [3.912, 4.478, 18.99], [5.624, 2.819, 24.351], [0.497, 4.066, 18.883], [3.692, 8.157, 20.193], [2.129, 5.626, 24.407], [3.877, 1.525, 23.981], [9.124, 2.819, 24.352], [3.877, 5.302, 22.592], [5.624, 8.068, 24.354], [9.127, 4.189, 22.88], [7.63, 6.103, 19.571], [7.377, 1.525, 23.979], [3.876, 10.551, 22.592], [9.338, 1.28, 20.346], [3.774, 9.73, 18.974], [5.626, 9.439, 22.882], [3.945, 2.72, 20.22], [7.372, 2.778, 22.395], [5.808, 4.023, 20.662], [0.928, 3.267, 16.801], [9.128, 5.627, 24.406], [9.0, 8.852, 20.674], [7.378, 5.304, 22.59], [9.342, 3.776, 17.062], [9.097, 3.911, 20.641], [2.558, 7.432, 18.273], [5.476, 0.353, 12.358], [7.58, 3.618, 16.331], [3.819, 5.359, 15.602], [2.982, 3.755, 14.377], [6.287, 3.922, 12.292], [7.415, 1.093, 18.881], [9.896, 10.366, 14.646], [7.391, 3.726, 18.572], [3.037, 6.588, 13.449], [6.243, 2.455, 13.221], [9.63, 7.177, 15.632], [7.97, 4.137, 11.453], [2.12, 3.967, 20.749], [8.239, 10.335, 15.541], [0.463, 7.905, 16.638], [8.282, 4.173, 14.588], [5.548, 10.234, 16.92], [4.284, 0.887, 14.727], [2.805, 1.996, 14.272], [7.267, 9.127, 18.813], [4.215, 1.715, 18.4], [2.318, 1.842, 16.224], [8.906, 10.268, 19.114]]}, "run_times": ["melt and quench of 2 cells with the learned potential PET-MAD, 64 runs (169 atoms): 3,051 to 6,367 s each on 4 vCPUs (AMD EPYC).", "r²SCAN relaxation, 128 runs (169 atoms): 98 to 828 s each on 16 vCPUs (AMD EPYC, Intel Xeon).", "HSE06 single point, 3 runs (169 atoms): 492 to 898 s each on 16 vCPUs (AMD EPYC, Intel Xeon)."]}